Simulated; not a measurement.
{"formula": "Ba2Nb5O9", "space_group": "P4/mmm", "property": "dilute substitutional solute", "of": {"solute": "La"}, "method": {"name": "r²SCAN supercell, relaxed in a fixed cell and corrected for its strain", "program": "dft", "known_error": "In pure non-magnetic metals, plain r²SCAN missed 22 measured heats of solution by 0.13 eV on average and up to 0.5, 32 changes of volume by 0.6 Å³ and up to 3.8, with transition metals' the worst, and 18 bindings with a vacancy by 0.07 eV and up to 0.2, and all three heats at saturation were 0.3 to 0.7 eV too high; no compound was checked."}, "notes": ["One atom of La took the place of one of Ba or Nb or O in a supercell of 80 atoms that repeats every 9.3 Å, and the atoms were relaxed in the fixed cell. Each of eight unlike sites was calculated.", "An element's sites are numbered in the order in which the structure lists them."], "values": {"replaces": "Ba", "heat_of_solution_from_its_element_eV": -2.68, "chemical_potential_of_the_replaced_atom_for_that_heat_from_its_element_eV": -3.02, "heat_of_solution_at_saturation_eV": 0.83, "change_of_volume_Å3_per_solute_atom": -3.1}, "structure": {"cell": {"a": 4.179, "c": 12.246}, "sites": [["Ba", "2g", 0, 0, 0.1681], ["Nb", "1c", 0.5, 0.5, 0], ["Nb", "2e", 0, 0.5, 0.5], ["Nb", "2h", 0.5, 0.5, 0.337], ["O", "1b", 0, 0, 0.5], ["O", "2f", 0, 0.5, 0], ["O", "2h", 0.5, 0.5, 0.1606], ["O", "4i", 0, 0.5, 0.3273]], "relaxed_in": "r²SCAN", "starting_structure": "a measured one from the Crystallography Open Database"}, "ground_state": {"method": "r²SCAN", "program": "dft", "energy_above_hull_meV_per_atom": 0, "magnetic_order": "none"}, "notes_on_the_results": {"notes": ["Its heat of solution on Ba is −2.68 eV, counted from double hcp La (space group P6_3/mmc), so dissolving it gives off heat. That is for the growth of the host that favours the solute most, with a chemical potential, counted from the element at 0 K, of −3.02 eV for Ba, in equilibrium with solid BaNb₈O₁₄ from the Materials Project and solid Ba₉Nb₁₀O₃₀ from the Materials Project. The heat would be −1.43 eV on Nb1, 0.20 eV on Nb3, 1.82 eV on Nb2, 6.00 eV on O1, 6.55 eV on O4, 8.10 eV on O3 and 8.25 eV on O2, in the growth that favours each. So those differences needn't be site preferences. The La prefers the site of Ba to that of Nb1 by 1.25 eV where the host is grown poorest in Ba or Nb, and the site of Ba to that of Nb1 by 0.53 eV where it is poorest in O. At saturation the heat on Ba is 0.83 eV, with chemical potentials, counted from the elements at 0 K, of −2.43 eV for La and −1.93 eV for Ba, in equilibrium with elemental Nb, solid LaNb₃O₆ from our own calculations and solid La₃NbO₇ from the Materials Project. That heat depends on how stable solid LaNb₃O₆ really is, for which only a predicted structure was used. The higher the heat at saturation, the less dissolves.", "With the La on Ba, relaxing moves the nearest atoms: 12 O by 0.08 Å inwards on average. The La ends 0.11 Å off the site, and as nearest neighbours has 12 O at 2.71 to 2.95 Å. By the cell's stress and the host's bulk modulus, each atom of La would shrink the crystal by 3.1 Å³, or 23% of a mean atom's volume. This state has no moments, and no run started with one on the solute.", "On Nb1 the La would change the volume by +20.2 Å³, and has 6 O at 2.22 to 2.33 Å. On Nb3 it would change the volume by +19.1 Å³, and has 5 O at 2.25 to 2.29 Å. On Nb2 it would change the volume by +10.1 Å³, and has 4 O at 2.28 to 2.42 Å. On O1 it would change the volume by +20.4 Å³, ends 2.17 Å off the site, and has 4 O at 2.38 Å and 1 Ba at 2.84 Å.", "No site between the atoms was calculated. Each cell was relaxed again after the La had been pushed 0.3 Å off its place, so that no symmetry could hold it. That lowered the cell's energy by 5.69 eV for the lone La on O1 and 0.64 eV for the lone La on O2, and the results above are for those forms. A lower form may still have been missed. Zero-point motion and the entropy of vibrations are left out."]}, "run_times": {"this_property": ["Choice of a supercell: 2 s on 16 vCPUs (AMD EPYC).", "r²SCAN single point, 22 runs: from 27 s (16 atoms, 720 k-points) to 7.3 min (80 atoms, 144 k-points) on 16 vCPUs (AMD EPYC), summing to 65 min.", "r²SCAN single point (80 atoms, 144 k-points, spin-polarised): 8.2 min on 32 vCPUs (AMD EPYC).", "r²SCAN relaxation in a fixed cell, 27 runs (80 atoms, 18 k-points): from 48 s (5 steps) to 4.5 min (22 steps) on 16 vCPUs (AMD EPYC), summing to 47 min.", "Together these used 34 vCPU-hours.", "Its runs, timed or not, include those on the perfect crystal, but not any shared ones behind its elements' energies and its competing phases."]}}